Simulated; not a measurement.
{"formula": "Hf4AuSb", "space_group": "C2/m", "property": "relaxed structure and formation energy", "method": {"name": "r²SCAN", "program": "our DFT code", "known_error": "On alloys and other crystals with few anions or none in our tests, it missed measured formation enthalpies by 0.05 eV per atom and volumes by 1.5% on average. Its competing phases and elements may have used any of our builds. Put on one zero, their energies agreed within 0.13 meV per atom in nine of ten, but about one magnetic run in fifty ended in another state."}, "notes": ["A learned potential took the relaxation's first steps, and DFT finished it. No distortion of lower symmetry was looked for, except any that an order of spins or orbitals brings, so the crystal may be unstable against one.", "The values with spin–orbit coupling rest on a further run, with no atom moved. All the others leave it out. In our tests on six compounds, our DFT code and VASP differed by 0.01 eV per atom on average in the coupling's effect on the formation energy.", "The hull is built from a list of measured and predicted phases of these elements, in the same method. Most of those were relaxed by a learned potential and then loosely by DFT, which in a few left the potential's cell as it was.", "In our tests the cohesive energies of 22 transition metals missed by 0.4 eV per atom on average, and a compound carries its elements' errors in proportion.", "The states at the Fermi level are averaged over about 0.1 eV.", "A label such as Hf1 counts that element's sites, in the structure's order.", "The formation energy is relative to hcp Hf, fcc Au and rhombohedral Sb.", "Our list of phases has no other structure of this formula, so none was compared."], "structure": {"cell": {"a": 4.987, "b": 10.207, "c": 4.956, "beta": 93.47}, "sites": [["Hf", "4g", 0, 0.3361, 0], ["Hf", "4h", 0, 0.1625, 0.5], ["Au", "2a", 0, 0, 0], ["Sb", "2d", 0, 0.5, 0.5]], "relaxed_in": "r²SCAN", "before_relaxation": {"source": "a calculated one from the Alexandria database", "space_group": "C2/m", "cell": {"a": 5.004, "b": 10.268, "c": 4.968, "beta": 92.1}, "sites": [["Hf", "4g", 0, 0.3358, 0], ["Hf", "4h", 0, 0.1628, 0.5], ["Au", "2a", 0, 0, 0], ["Sb", "2d", 0, 0.5, 0.5]]}}, "values": {"formation_energy_eV_per_atom": -0.396, "energy_above_hull_meV_per_atom": 96, "cohesive_energy_eV_per_atom": 5.63, "band_gap_eV": 0.0, "states_at_fermi_level_per_eV_per_atom": 0.51, "unenhanced_sommerfeld_coefficient_mJ_per_K2_per_mol_of_atoms": 1.2, "density_g_per_cm3": 13.62, "volume_Å3_per_atom": 20.99, "magnetic_order": "none", "formation_energy_with_spin_orbit_eV_per_atom": -0.41, "band_gap_with_spin_orbit_eV": 0.0, "states_at_fermi_level_with_spin_orbit_per_eV_per_atom": 0.51, "dimensions_of_bonding": 3, "is_polar": false, "nearest_neighbours_Å": {"Hf–Au": 2.98, "Hf–Sb": 2.99}, "neighbours": {"Hf1": "2 Sb at 2.99 Å, 3 Au (2 at 3.00 and 1 at 3.43 Å) and 9 Hf at 3.05 to 3.62 Å", "Hf2": "2 Au at 2.98 Å, 3 Sb (2 at 3.00 and 1 at 3.44 Å) and 9 Hf at 3.05 to 3.62 Å", "Au": "10 Hf (4 at 2.98, 4 at 3.00 and 2 at 3.43 Å) and 2 Sb at 3.41 Å", "Sb": "10 Hf (4 at 2.99, 4 at 3.00 and 2 at 3.44 Å) and 2 Au at 3.41 Å"}, "lowest_mixture_of_other_formulas": [{"formula": "Hf2Au", "space_group": "I4/mmm", "share_of_atoms": 0.5, "formation_energy_eV_per_atom": -0.461, "structure_is_from": "the Materials Project"}, {"formula": "Hf2Sb", "space_group": "Pnnm", "share_of_atoms": 0.5, "formation_energy_eV_per_atom": -0.524, "structure_is_by_analogy": true}], "energy_above_that_mixture_meV_per_atom": 96}, "notes_on_the_results": {"notes": ["No lower state came from starting with parallel spins."]}, "run_times": {"relaxation_and_ground_state": ["The learned potential PET-MAD, first guess at the structure, which DFT may not use (6 atoms): 9 s on 4 vCPUs (AMD EPYC).", "Our DFT code, r²SCAN single point, 5 runs (6 atoms): from 13 s (288 k-points, light settings) to 33 s (288 k-points, spin-polarised, light settings) on 4 vCPUs (Intel Xeon), summing to 2.0 min.", "Our DFT code, r²SCAN relaxation, 2 runs (6 atoms): 24 s (720 k-points, 6 steps) and 25 s (320 k-points, 8 steps) on 16 vCPUs (Intel Xeon).", "Our DFT code, r²SCAN single point with band energies (6 atoms, 384 k-points, bands at 456 k-points): 22 s on 16 vCPUs (Intel Xeon).", "Our DFT code, r²SCAN single point with density of states (6 atoms, 162 k-points, 1,296-point k-mesh for the density of states): 22 s on 16 vCPUs (Intel Xeon).", "Our DFT code, r²SCAN+SOC single point with density of states (6 atoms, 162 k-points, 1,296-point k-mesh for the density of states): 50 s on 16 vCPUs (Intel Xeon).", "Together these used 47 vCPU-minutes."]}}